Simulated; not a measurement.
{"formula": "NaAg3F4", "space_group": "Pmmn", "property": "Bader charges", "method": {"name": "r²SCAN, with Bader's analysis of the density", "program": "our DFT code", "known_error": "In our tests on over 100 crystals, our DFT code's and VASP's mean charges of an element differed by 0.01 e in the median, and by about 0.3 e at most, in perchlorates, where our DFT code's match a calculation with all the electrons."}, "notes": ["A Bader charge is not an oxidation state: in a salt it's usually smaller, and in an alloy it also counts how the atoms share the space.", "Our own script averages the atoms' charges, and gives any maximum of the density on a bond between two like atoms of a non-metal or metalloid to those atoms.", "The remaining notes are on the crystal's structure and ground state.", "r²SCAN puts Cu's and Ag's filled d levels too high, so such a compound's gap is typically 1 to 2 eV too narrow, and can close."], "values": {"mean_charges_e": {"Na": 0.9, "Ag": 0.73, "F": -0.77}, "mean_basin_volumes_Å3": {"Na": 8.4, "Ag": 20.4, "F": 14.7}}, "structure": {"origin_choice": 2, "cell": {"a": 4.777, "b": 7.016, "c": 7.66}, "sites": [["Na", "2a", 0.25, 0.25, 0.1921], ["Ag", "2b", 0.25, 0.75, 0.1174], ["Ag", "4e", 0.25, 0.0461, 0.651], ["F", "2a", 0.25, 0.25, 0.907], ["F", "2b", 0.25, 0.75, 0.813], ["F", "4e", 0.25, 0.5131, 0.3482]], "relaxed_in": "r²SCAN", "starting_structure": "a calculated one from the Alexandria database"}, "ground_state": {"method": "r²SCAN", "program": "our DFT code", "energy_above_hull_meV_per_atom": 79, "magnetic_order": "none"}, "run_times": {"this_property": ["Our DFT code, r²SCAN single point with Bader charges (16 atoms, 144 k-points): 38 s on 4 vCPUs (Intel Xeon)."]}}